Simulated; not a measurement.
{"formula": "Rb2KNp2O7", "space_group": "P-1", "property": "magnetic ordering temperature, exchange couplings and magnons", "method": {"name": "r²SCAN+U (U = 1 eV on Np) fit to collinear orders' energies, with a classical Monte Carlo", "program": "The DFT code and UppASD 6.0.2", "known_error": "Our tests had too few crystals with such spins to give its error."}, "notes": ["These values belong to the calculated collinear order, which may well not be the real one, and another order would have others.", "The couplings are from the energies of collinear orders, with the relaxed crystal held. 26 runs were made, in cells of up to 48 atoms. The k-meshes have 12 to 24 points.", "The Curie–Weiss temperature is much rougher than an ordering temperature, and can have the wrong sign where couplings compete.", "With a U the couplings and magnons may still be too strong. Classical spins order too low, which can hide that in the temperature.", "An element's sites are numbered as they come in the structure.", "The remaining notes are on the crystal's structure and ground state.", "The ground state's moments on neptunium are the spins alone, without the orbital moments that spin–orbit coupling brings. The real moments on neptunium, and their order, may be quite different, or they may vanish.", "With spin–orbit coupling a gap in r²SCAN+U is usually too narrow, so it needn't be nearer the real one than the gap without.", "r²SCAN+U can choose the wrong magnetic order, or give one to a crystal that really has none.", "With a U, an order of the f orbitals can distort a crystal far more than it really does."], "caution": "Some of these results are doubtful; see the notes after them.", "values": {"neel_temperature_K": null}, "structure": {"cell": {"a": 6.109, "b": 6.112, "c": 11.646, "alpha": 89.85, "beta": 74.95, "gamma": 89.97}, "sites": [["Rb", "2i", 0.0597, 0.25, 0.38], ["Rb", "2i", 0.4405, 0.2495, 0.6192], ["K", "2i", 0.2505, 0.2505, 1], ["Np", "2i", 0.1558, 0.7503, 0.1878], ["Np", "2i", 0.3454, 0.7495, 0.8102], ["O", "2i", 0.0678, 0.7529, 0.3584], ["O", "2i", 0.1026, 0.9892, 0.8154], ["O", "2i", 0.1042, 0.511, 0.8155], ["O", "2i", 0.2471, 0.7484, 0.009], ["O", "2i", 0.417, 0.4903, 0.1845], ["O", "2i", 0.4184, 0.0125, 0.1845], ["O", "2i", 0.4327, 0.7496, 0.635]], "relaxed_in": "r²SCAN+U (U = 1 eV on Np)", "starting_structure": "a calculated one from the Alexandria database"}, "ground_state": {"method": "r²SCAN+U", "program": "dft", "energy_above_hull_meV_per_atom": 31, "magnetic_order": "antiferromagnetic"}, "notes_on_the_results": {"notes": ["Because of the f moments of Np, none of the figures below is given as a value.", "They are fitted to E = −Σ J e·e over pairs of unit vectors, so a positive J favours parallel spins. There are 8 couplings, out to 7.6 Å, which take in those of longer bonds. Of the couplings, 3 are too small to tell from none, and taken as none. The fit has no separate term for 15 bonds within that reach, the shortest at 6.04 Å, so their couplings are either missing or taken in by others. The fit misses the energies by 0.20 meV per spin, where those energies span 13 meV per spin. So large a misfit could hide weak couplings that matter, so the results are rough. The spins are Np2 1.0 and Np1 2.0 μB, by the orders' net moments. Spin–orbit coupling is left out, and the functional describes the f moments of Np badly, so what follows may be far from the truth.", "The chief couplings in meV, each with the first atom's number of such neighbours and how their spins lie: Np2–Np1 −10.3 (1 at 4.25 Å, opposed), +1.9 (1 at 4.32 Å, parallel), +0.6 (1 at 4.32 Å, parallel), +0.5 (1 at 4.32 Å, parallel), −0.33 (1 at 4.32 Å, parallel).", "All of one atom's couplings add up to: Np2 +13.1, Np1 +13.1 meV. In such a sum each counts as positive where it favours this order. In the model, parallel spins lie 10 meV per spin above this order, with the structure held.", "Cooled in UppASD, the model ends in a spiral or canted state, 0.02 meV per spin below this order. That gain is 0.3% of the cooled state's energy. In that state the Np2–Np1 pairs at 4.32 Å that are parallel in this order have a mean cosine of +0.72. The gain is under twice what the fit misses its own energies by, so it doesn't show which state is really lower.", "In a classical Monte Carlo (UppASD) the cooled state orders at 3.4 K, against 51 K in mean field. That state isn't the collinear order that was calculated, but is nearly level with it and has no net moment either. In one direction its order has next to no stiffness, since its layers or chains are hardly coupled or since couplings cancel, and a lone layer or chain of such spins never quite orders. So the Monte Carlo's figure is only an estimate: the temperature at which the order spreads across the finite sample that was simulated, or across one of its layers. Whether and where the real crystal orders would depend on its anisotropy and on quantum fluctuations, which are left out. The Curie–Weiss temperature is −23 K for these classical spins.", "With the same couplings, quantum spins that all had one S would have mean-field and Curie–Weiss temperatures (S + 1)/S times as large as these classical ones. But the model's moments differ in size, and if the real spins do too, no such factor holds.", "The remaining notes are on the crystal's structure and ground state.", "The crystal's structure is within 0.1 Å of space group Cmcm.", "The crystal's relaxation began in space group I4/mmm with 12 atoms in the primitive cell, and didn't keep that symmetry."]}, "run_times": {"this_property": ["r²SCAN+U single point, 26 runs (spin-polarised): from 42 s (24 atoms, 24 k-points) to 26 min (48 atoms, 12 k-points) on 16 vCPUs, summing to 3.6 h.", "UppASD, classical Heisenberg Monte Carlo temperature scan with the model's ground state and spin waves (4 spins and 10 couplings per cell, supercells of some thousands of spins): 70 s on 16 vCPUs (AMD EPYC).", "Together these used 59 vCPU-hours."]}}